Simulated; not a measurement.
{"formula": "BiIn4SnS8", "space_group": "R3m", "property": "electric field gradients and quadrupole couplings", "method": {"name": "r²SCAN+rVV10", "program": "dft", "known_error": "In our tests on 74 crystals, 83 quadrupole couplings of various elements lay typically 10% from the measured ones, and within 25% four times in five, though small ones can be far off."}, "notes": ["The gradients are for atoms at rest. Vzz is the tensor's principal value of largest size. A coupling is the size of eQVzz/h, for the isotope's tabulated quadrupole moment Q (Stone, IAEA, INDC(NDS)-0833, 2021, and for Bi arXiv:2503.19488). A site's number counts its element's sites in the structure's order. The gradients are calculated with harder PAW data than usual, which can change the gradients at elements other than Bi by about a tenth.", "Spin–orbit coupling is left out, which can move the gradients at and beside Bi, In and Sn. In our tests it moved some heavy elements' by next to nothing, and Bi's in Bi₂Se₃ by over half."], "values": {"sites": {"Bi": {"Vzz_1e21_V_per_m2": -5.05, "asymmetry": 0.0, "Vzz_axis": "along c", "isotope": "209Bi", "quadrupole_coupling_size_MHz": 51.6, "highest_NQR_line_MHz": 8.59}, "In1": {"Vzz_1e21_V_per_m2": 0.44, "asymmetry": 0.0, "isotope": "115In", "quadrupole_coupling_size_MHz": 8.21, "highest_NQR_line_MHz": 1.37}, "In2": {"Vzz_1e21_V_per_m2": -7.23, "asymmetry": 0.38, "isotope": "115In", "quadrupole_coupling_size_MHz": 135, "highest_NQR_line_MHz": 22.2}, "Sn": {"Vzz_1e21_V_per_m2": -3.48, "asymmetry": 0.0}, "S1": {"Vzz_1e21_V_per_m2": 5.22, "asymmetry": 0.0, "isotope": "33S", "quadrupole_coupling_size_MHz": 8.76, "highest_NQR_line_MHz": 4.38}, "S2": {"Vzz_1e21_V_per_m2": -4.03, "asymmetry": 0.0, "isotope": "33S", "quadrupole_coupling_size_MHz": 6.77, "highest_NQR_line_MHz": 3.38}, "S3": {"Vzz_1e21_V_per_m2": 5.15, "asymmetry": 0.27, "isotope": "33S", "quadrupole_coupling_size_MHz": 8.64, "highest_NQR_line_MHz": 4.37}, "S4": {"Vzz_1e21_V_per_m2": 1.91, "asymmetry": 0.36, "isotope": "33S", "quadrupole_coupling_size_MHz": 3.2, "highest_NQR_line_MHz": 1.64}}}, "structure": {"cell": {"a": 7.706, "c": 20.819}, "sites": [["Bi", "3a", 0, 0, 0], ["In", "3a", 0, 0, 0.3701], ["In", "9b", 0.1669, 0.8331, 0.8343], ["Sn", "3a", 0, 0, 0.632], ["S", "3a", 0, 0, 0.2348], ["S", "3a", 0, 0, 0.7742], ["S", "9b", 0.1579, 0.8421, 0.0918], ["S", "9b", 0.1752, 0.8248, 0.5743]], "relaxed_in": "r²SCAN+rVV10", "starting_structure": "a calculated one from the Alexandria database"}, "ground_state": {"method": "r²SCAN+rVV10", "program": "dft", "energy_above_hull_meV_per_atom": 109, "magnetic_order": "none"}, "notes_on_the_results": {"notes": ["By Löwdin's projections, Bi's p orbital along the axis of Vzz holds 0.70 electrons, and the two across it 0.70 each on average. These counts move charge from anions to cations, so they compare only between sites with like neighbours, and to about 0.03 electron. In our tests an imbalance of under 0.2 electron followed the gradient poorly.", "At In1, In2, Sn, S1, S2, S3 and S4, a coarser mesh of k-points may change the gradient by up to a quarter, or by 0.04 × 10²¹ V/m² where it is small."]}, "run_times": {"this_property": ["r²SCAN+rVV10 single point with electric field gradients, 2 runs (14 atoms, 800 eV cutoff): 55 s (320 k-points) and 73 s (675 k-points) on 16 vCPUs (AMD EPYC).", "r²SCAN+rVV10 single point (14 atoms, 320 k-points): 26 s on 16 vCPUs (AMD EPYC).", "Together these used 41 vCPU-minutes."]}}